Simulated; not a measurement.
{"fragment": "MeCpH", "formula": "C6H8", "abbreviations": {"MeCpH": "1-methylcyclopentadiene, C6H8"}, "face": "PtSi(011)", "about": "Part of a network of reactions for the thermal atomic layer deposition of PtSi on itself. The slab was cut from the crystal at rev-vdW-DF2's lattice (a = 5.657, b = 3.626, c = 5.967 Å), and is 8.2 Å thick, with its lowest 50% of atoms held and Si outermost. In rev-vdW-DF2 it had the lowest surface energy of 37 endings of 9 low-index faces that aren't polar, each in its smallest cell, at chemical potentials midway between those of the film's equilibria with its two neighbouring solids. In rev-vdW-DF2's tests of this slab with Cl, CO and an adatom, a finer k-mesh than the energies' moved an energy of adsorption by up to 0.02 eV (1.4%), and more held layers by 0.11 eV (9.7%), where the percentages are of those energies' mean size.", "method": "Plane-wave PAW DFT. rev-vdW-DF2 made the structures and vibrations, from starts that learned potentials proposed, and r²SCAN+rVV10, optB88-vdW and RPBE are single points on those structures. optB88-vdW is close kin to rev-vdW-DF2, so their agreement shows little, and RPBE has no dispersion, so it binds large fragments too weakly. A star marks what is adsorbed. Each fragment is alone in its cell on a clean face, where a film that grows is crowded and rough. Energies are electronic, with no zero-point energy unless they say so. The slab is Pt48Si48, with its lowest 48 atoms held, in a cell of 1.58 nm² by 25 Å, with a dipole correction. Its k-mesh is 2×2 shifted for structures and 2×2 shifted for energies, which are extrapolated from a Gaussian smearing of 0.2 eV. Each energy had a search for lower electronic states. rev-vdW-DF2's also tested for a magnet, and the other methods have spin only where it found one. Free molecules and solids were relaxed in rev-vdW-DF2 too, in cells and meshes of their own, and each method has one cutoff for them and the slab. Atoms count as bonded within 1.22 times the sum of their covalent radii plus 0.1 Å, and hollows of different stacking aren't told apart. Wavenumbers are with the slab held still, so by the reduced mass the stretch of a bond to one of its atoms is too low, by up to about half where that atom is much the lighter.", "search": "The learned potential PET-MAD relaxed 112 starts, which were made by docking it at random sites. It then tried 96 changes to the lowest. Another learned potential relaxed 144 more starts. DFT relaxed 5 of the proposed structures.", "known_errors": ["Against 9 binding energies of H, O and small molecules on Ru, Rh and Ir, derived from measurements, the mean absolute error was 0.33 eV (29% of the mean size) in rev-vdW-DF2, 0.49 (43%) in r²SCAN+rVV10, 0.33 (29%) in optB88-vdW and 0.29 (25%) in RPBE. In rev-vdW-DF2, all of them were too strong. RPBE's error is mostly that of NH₃ and two alkanes, which it binds too weakly or not at all. In rev-vdW-DF2, 7 differences between them of over 0.2 eV (0.61 on average) were 25% off, and 100% had the right sign. So rev-vdW-DF2 missed our pass mark (0.2 eV and 25%, with differences under 50% off and 85% right in sign). Trends between faces are barely tested. No measured case had a halogen, a precursor or a large ligand, or was on Mo or a compound.", "A random 75 early fragments were searched again, about three times as hard and from another seed. In rev-vdW-DF2 that found a state over 0.1 eV lower (3% of a mean formation energy) in 6 of them, by at most 0.8 eV. The larger ones among them had had about 50 to 65 starts on PET-MAD, where later ones have 112."], "first_starts_that_became_something_else_on_PET-MAD": {"[CH3][C]12[CH][CH][CH]1[CH2]2*": 1, "cyclo[C(CH3)CH2CH2CCH]*": 1, "cyclo[CCH(CH3)CH2CHCH]*": 1}, "adsorption_energy_eV": {"reaction": "MeCpH(g) → MeCpH*", "rev-vdW-DF2": -2.18, "r²SCAN+rVV10": -2.57, "optB88-vdW": -2.18, "RPBE": -1.01, "range": "1.56 eV, 79% of their mean size (0.39 eV without RPBE)", "signs": "agree"}, "formation_energy_eV": {"reaction": "6 CH4(g) → MeCpH* + 8 H2(g)", "rev-vdW-DF2": 4.29, "r²SCAN+rVV10": 4.74, "optB88-vdW": 4.27, "RPBE": 6.12, "range": "1.85 eV, 38% of their mean size (0.47 eV without RPBE)", "signs": "agree"}, "desorption": {"about": "Whole, by detailed balance with an ideal gas, assuming that every collision sticks with no barrier, on 15 sites a nm². It may react sooner. The adsorbate's atoms vibrate harmonically on a rigid slab, with imaginary modes and those under 50 cm⁻¹ raised to that, which understates the entropy of what is loosely bound.", "°C": [200, 300, 400], "rev-vdW-DF2_zero_point_change_on_adsorbing_eV": 0.07, "free_energy_of_adsorption_at_10_Pa_eV": {"rev-vdW-DF2": [-0.7, -0.4, -0.11], "r²SCAN+rVV10": [-1.09, -0.79, -0.5], "optB88-vdW": [-0.7, -0.41, -0.11], "RPBE": [0.47, 0.76, 1.06]}, "log10_rate_constant_per_s": {"rev-vdW-DF2": [-3.5, 0.4, 3.1], "r²SCAN+rVV10": [-7.6, -3.1, 0.1], "optB88-vdW": [-3.5, 0.3, 3.0], "RPBE": [8.9, 10.6, 11.8], "range": [16.5, 13.7, 11.7], "range_without_RPBE": [4.1, 3.5, 3.0]}}, "in_rev-vdW-DF2": {"bonded": "C to 1 Si (×2)", "bonds_to_the_slab_Å": {"C5–Si(s)": [1.96], "C10–Si(s)": [1.94]}, "own_bonds_Å": {"C1–C5": 1.53, "C5–C6": 1.51, "C6–C8": 1.35, "C8–C10": 1.5, "C5–C12": 1.56, "C10–C12": 1.56}, "bader_charge_e": -1.05, "bader_charges_e": {"C1": 0.03, "C5": -0.55, "C6": -0.06, "C8": -0.05, "C10": -0.6, "C12": 0.03}, "work_function_eV": {"clean": 5.07, "with_it": 4.6}, "largest_move_of_a_slab_atom_Å": 0.11, "wavenumbers_cm-1": "58 115 138 205 222 241 287 328 362 482 567 652 747 759 812 870 901 919 935 969 1039 1071 1079 1118 1140 1178 1201 1251 1322 1363 1413 1436 1441 1527 2909 2920 2964 2972 2984 2999 3082 3101", "poses_and_their_eV_above_it_on_the_structures_mesh": [["C to 1 Si (×2)", 0.0], ["C to 1 Si (×2)", 0.05]], "structure_Å": "C1 0.00 0.00 2.77; H2 0.29 0.10 3.83; H3 -0.96 0.52 2.63; H4 -0.17 -1.07 2.57; C5 1.08 0.58 1.86; C6 2.44 -0.05 1.97; H7 2.59 -1.13 2.02; C8 3.44 0.87 1.94; H9 4.51 0.63 1.97; C10 2.92 2.27 1.80; H11 3.42 3.00 2.45; C12 1.41 2.08 2.15; H13 0.74 2.79 1.64; H14 1.29 2.24 3.24; Si(s) 0.71 0.29 -0.04; Si(s) 3.11 2.80 -0.05"}, "run_times": ["a search for a fragment's poses with the learned potential PET-MAD (110 atoms): 627 s on 16 vCPUs (AMD EPYC).", "relaxations with a learned potential, and not DFT (110 atoms): 21 s on one shared H100.", "rev-vdW-DF2 relaxation of a slab, 6 runs (96 to 110 atoms): 43 to 614 s each on 16 vCPUs (AMD EPYC, Intel Xeon).", "rev-vdW-DF2 single point on a slab, with a search for lower electronic states, 3 runs (96 to 110 atoms): 25 to 922 s each on 16 vCPUs (AMD EPYC, Intel Xeon).", "r²SCAN+rVV10 single point on a slab, with a search for lower electronic states, 2 runs (96 to 110 atoms): 137 to 169 s each on 16 vCPUs (AMD EPYC).", "optB88-vdW single point on a slab, with a search for lower electronic states, 2 runs (96 to 110 atoms): 42 to 69 s each on 16 vCPUs (AMD EPYC, Intel Xeon).", "RPBE single point on a slab, with a search for lower electronic states, 2 runs (96 to 110 atoms): 25 to 30 s each on 16 vCPUs (AMD EPYC).", "rev-vdW-DF2 force constants of an adsorbate by finite differences in the DFT code, 3 runs (110 atoms): 718 to 1,703 s each on 16 vCPUs (AMD EPYC, Intel Xeon)."]}